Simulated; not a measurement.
{"conductor": "HfSi2 (C49)", "space_group": "Cmcm (63)", "shape": "a free-standing (010) film with both faces ending in Si that, as cut, lies 2.10 Å above the next layer, of Hf", "atoms_in_the_bare_cut's_repeat": "Hf10Si22", "nominal_thickness_nm_at_r²SCAN's_lattice": 3.89, "series": ["The (010) films of HfSi2 (C49) with both faces ending in Si that, as cut, lies 2.10 Å above the next layer, of Hf"], "about": "The ballistic conductance counts the channels that are open along the current, with the atoms at rest. It's the most that this perfect periodic structure could pass, with ideal contacts, and isn't a resistivity: a real line conducts far less once it's longer than a mean free path, and roughness can scatter its surface's states most.", "method": "Plane-wave PAW DFT in VASP, in r²SCAN, PBEsol, RPBE and PBEsol+SOC, at 450 eV, with the datasets Si and Hf_pv, about 15 Å of vacuum and no dipole correction. The structure is r²SCAN's, and in PBEsol and RPBE it's scaled evenly to that method's own bulk volume, without being relaxed again. PBEsol+SOC adds spin–orbit coupling to PBEsol's converged potential, without further self-consistency. The self-consistent run, which gives the work function, has a Gaussian smearing of 0.06 eV, and k-points that span 60 Å or more. In its fixed potential we took the bands and their slopes at 547 k-points in r²SCAN, on a mesh that is 2 times as fine near the Fermi level. Our own script then continued each level linearly across its cell of that mesh, found the chemical potential at 300 K, and averaged the number of open channels over the electrons' energies. The bulk's values are calculated likewise, along the same direction. The nominal thickness is that of a layer that holds the conductor's atoms at the bulk's mean volume for an atom. The excess energy is at 0 K, over as much of the bulk crystal as its atoms make, with the rest as diamond Si. That is a lower bound, as the conductor may form a richer compound before it can stand beside that element. 1 fΩ m² is 10⁻¹⁵ Ω m², and one quantum is 77.5 µS.", "structure_found_by": "It's a flat cut through the crystal. It keeps r²SCAN's bulk lattice along its plane, in the shortest repeat. PBEsol relaxed all its atoms, both as cut and from a shaken start with no symmetry. The shaken one ended no lower, to within 9 meV, so r²SCAN then relaxed the other. Longer repeats and other packings weren't searched, so it needn't be the lowest form, and a real film might reconstruct or break up. r²SCAN's relaxation has 0.1 eV of smearing, and k-points that span 40 Å or more. With those it also tried a start with parallel moments and one with mixed signs. No moment of 0.1 μB stayed that lowers the cell by 3 meV, so the final runs start with no spin.", "tests": "Our sums gave free electrons' exact conductance within 1% in one, two and three dimensions, but they can miscount at a node or a small gap, usually upwards, unless the mesh there is very fine. Several metals' bulk conductances are within about 1% of those that a second code, our DFT code, gave by another method, and CoSi's and CuAl2's within 3%. A finer mesh moved most tested bulks' by at most about 1%. In seven films, of Cu, Ru, Mo, NiAl, MoP, CoSi and NbAs, a cutoff of 600 eV, 5 Å more vacuum, denser k-points or a finer mesh for the bands moved r²SCAN's conductance by at most 1.1%, its excess energy by 0.4% and its work function by 0.03 eV (0.7%). ", "lab_check": "The conductance hasn't been checked against measurements. The work functions missed our check, on 24 clean faces of ten elements, in films of 1.5 nm or more, against Derry, Kern and Worth's recommended values (as arXiv:1902.07811 quotes them). On average r²SCAN's were 0.28 eV (5.9%) off, PBEsol's 0.20 eV (4.2%) and RPBE's 0.41 eV (8.7%), mostly too low, where our mark was 5%. Their changes between faces were 38 to 43% off, against a mark of 35%, though about 89% had the right sign.", "results": {"r²SCAN": {"ballistic_conductance_along": {"[001]": {"in_quanta_of_2e2_over_h_per_nm_of_width": 20.2, "per_area_of_the_cross_section_per_fOhm_m2": 0.403, "the_bulk's_per_fOhm_m2": 0.417, "over_the_bulk's": 0.965, "quanta_with_the_chemical_potential_shifted_by_eV": {"-0.2": 20.1, "-0.1": 19.4, "+0.1": 21.1, "+0.2": 23.2}, "conductivity_over_the_bulk's_if_all_states_had_one_lifetime": 0.897}, "[100]": {"in_quanta_of_2e2_over_h_per_nm_of_width": 16.9, "per_area_of_the_cross_section_per_fOhm_m2": 0.337, "the_bulk's_per_fOhm_m2": 0.365, "over_the_bulk's": 0.923, "quanta_with_the_chemical_potential_shifted_by_eV": {"-0.2": 17.2, "-0.1": 16.8, "+0.1": 18.0, "+0.2": 20.4}, "conductivity_over_the_bulk's_if_all_states_had_one_lifetime": 0.797}}, "density_of_states_at_the_chemical_potential_per_eV_and_atom_of_the_conductor": 0.24, "the_bulk's_density_of_states": 0.216, "work_function_eV": 5.34, "excess_energy_eV_per_atom": 0.102, "excess_energy_per_nominal_surface_J_m2": 1.96}, "PBEsol": {"lengths_scaled_by": 0.9942, "ballistic_conductance_along": {"[001]": {"in_quanta_of_2e2_over_h_per_nm_of_width": 20.4, "per_area_of_the_cross_section_per_fOhm_m2": 0.409, "the_bulk's_per_fOhm_m2": 0.422, "over_the_bulk's": 0.97, "quanta_with_the_chemical_potential_shifted_by_eV": {"-0.2": 20.3, "-0.1": 19.9, "+0.1": 21.0, "+0.2": 22.9}, "conductivity_over_the_bulk's_if_all_states_had_one_lifetime": 0.888}, "[100]": {"in_quanta_of_2e2_over_h_per_nm_of_width": 17.3, "per_area_of_the_cross_section_per_fOhm_m2": 0.348, "the_bulk's_per_fOhm_m2": 0.375, "over_the_bulk's": 0.927, "quanta_with_the_chemical_potential_shifted_by_eV": {"-0.2": 17.5, "-0.1": 17.2, "+0.1": 18.3, "+0.2": 21.2}, "conductivity_over_the_bulk's_if_all_states_had_one_lifetime": 0.784}}, "density_of_states_at_the_chemical_potential_per_eV_and_atom_of_the_conductor": 0.267, "the_bulk's_density_of_states": 0.227, "work_function_eV": 5.27, "excess_energy_eV_per_atom": 0.09, "excess_energy_per_nominal_surface_J_m2": 1.76}, "RPBE": {"lengths_scaled_by": 1.0101, "ballistic_conductance_along": {"[001]": {"in_quanta_of_2e2_over_h_per_nm_of_width": 20.5, "per_area_of_the_cross_section_per_fOhm_m2": 0.404, "the_bulk's_per_fOhm_m2": 0.429, "over_the_bulk's": 0.942, "quanta_with_the_chemical_potential_shifted_by_eV": {"-0.2": 19.8, "-0.1": 20.1, "+0.1": 21.9, "+0.2": 24.2}, "conductivity_over_the_bulk's_if_all_states_had_one_lifetime": 0.854}, "[100]": {"in_quanta_of_2e2_over_h_per_nm_of_width": 17.9, "per_area_of_the_cross_section_per_fOhm_m2": 0.352, "the_bulk's_per_fOhm_m2": 0.379, "over_the_bulk's": 0.928, "quanta_with_the_chemical_potential_shifted_by_eV": {"-0.2": 17.6, "-0.1": 17.8, "+0.1": 19.3, "+0.2": 21.8}, "conductivity_over_the_bulk's_if_all_states_had_one_lifetime": 0.786}}, "density_of_states_at_the_chemical_potential_per_eV_and_atom_of_the_conductor": 0.279, "the_bulk's_density_of_states": 0.244, "work_function_eV": 5.13, "excess_energy_eV_per_atom": 0.085, "excess_energy_per_nominal_surface_J_m2": 1.61}, "PBEsol+SOC": {"lengths_scaled_by": 0.9942, "ballistic_conductance_along": {"[001]": {"in_quanta_of_2e2_over_h_per_nm_of_width": 19.2, "per_area_of_the_cross_section_per_fOhm_m2": 0.385, "the_bulk's_per_fOhm_m2": 0.416, "over_the_bulk's": 0.926, "quanta_with_the_chemical_potential_shifted_by_eV": {"-0.2": 19.2, "-0.1": 18.7, "+0.1": 19.6, "+0.2": 21.1}, "conductivity_over_the_bulk's_if_all_states_had_one_lifetime": 0.83}, "[100]": {"in_quanta_of_2e2_over_h_per_nm_of_width": 16.3, "per_area_of_the_cross_section_per_fOhm_m2": 0.326, "the_bulk's_per_fOhm_m2": 0.369, "over_the_bulk's": 0.883, "quanta_with_the_chemical_potential_shifted_by_eV": {"-0.2": 17.0, "-0.1": 16.7, "+0.1": 17.6, "+0.2": 19.8}, "conductivity_over_the_bulk's_if_all_states_had_one_lifetime": 0.725}}, "density_of_states_at_the_chemical_potential_per_eV_and_atom_of_the_conductor": 0.266, "the_bulk's_density_of_states": 0.231}}, "agreement_on_the_conductance_per_area": {"[001]": {"range_across_methods_as_percent_of_their_mean": 6, "it_is": "within 3% of the bulk's in at least one method"}, "[100]": {"range_across_methods_as_percent_of_their_mean": 8, "it_is": "below the bulk's in every method"}}, "inside_the_film": {"about": "In r²SCAN. The shares of the conductance along [001] weigh each state by its projections on the atoms' spheres, which favour d orbitals.", "layers": 26, "spacings_of_the_top_layers_in_the_bulk_and_here_A": [[2.103, 2.211], [0.769, 0.604], [1.549, 1.607]], "percent_of_the_conductance_by_layer_from_the_top": [["Si2", 9.0], ["Hf", 8.5], ["Si", 1.5], ["Si", 1.2], ["Hf", 5.1], ["Si2", 2.0], ["Hf", 5.1], ["Si", 1.1], ["Si", 1.1], ["Hf", 5.6], ["Si2", 2.8], ["Hf", 6.0], ["Si", 1.1], ["Si", 1.1], ["Hf", 6.0], ["Si2", 2.8], ["Hf", 5.6], ["Si", 1.1], ["Si", 1.1], ["Hf", 5.1], ["Si2", 2.0], ["Hf", 5.1], ["Si", 1.2], ["Si", 1.5], ["Hf", 8.5], ["Si2", 9.0]], "surface_states": {"about": "States with over three quarters of their weight within 5 Å of the outermost atoms. We haven't tested which of them are topological.", "percent_of_the_conductance": 28, "percent_of_the_atoms_that_lie_there": 31}}, "structure_in_r²SCAN": {"repeat_A": [[3.6376, 0.0, 0.0], [0.0, 3.6583, 0.0]], "currents'_directions": {"[001]": [1.0, 0.0, 0.0], "[100]": [0.0, 1.0, 0.0]}, "atoms_A": [["Si", 2.728, 3.658, 7.459], ["Si", 4.547, 1.829, 7.467], ["Hf", 4.547, 3.658, 9.674], ["Si", 2.728, 1.829, 10.278], ["Si", 4.547, 1.829, 11.885], ["Hf", 2.728, 3.658, 12.688], ["Si", 2.728, 1.829, 14.787], ["Si", 4.547, 3.658, 14.792], ["Hf", 4.547, 1.829, 16.9], ["Si", 2.728, 3.658, 17.661], ["Si", 4.547, 3.658, 19.213], ["Hf", 2.728, 1.829, 19.989], ["Si", 2.728, 3.658, 22.09], ["Si", 4.547, 1.829, 22.101], ["Hf", 4.547, 3.658, 24.201], ["Si", 2.728, 1.829, 24.976], ["Si", 4.547, 1.829, 26.524], ["Hf", 2.728, 3.658, 27.299], ["Si", 2.728, 1.829, 29.399], ["Si", 4.547, 3.658, 29.41], ["Hf", 4.547, 1.829, 31.511], ["Si", 2.728, 3.658, 32.287], ["Si", 4.547, 3.658, 33.839], ["Hf", 2.728, 1.829, 34.6], ["Si", 2.728, 3.658, 36.708], ["Si", 4.547, 1.829, 36.713], ["Hf", 4.547, 3.658, 38.812], ["Si", 2.728, 1.829, 39.615], ["Si", 4.547, 1.829, 41.222], ["Hf", 2.728, 3.658, 41.826], ["Si", 2.728, 1.829, 44.033], ["Si", 4.547, 3.658, 44.041]]}, "run_times": ["r²SCAN relaxation of a bulk crystal, in VASP, 4 runs (2 to 6 atoms): 14 to 372 s each on 16 vCPUs (AMD EPYC, Intel Xeon).", "r²SCAN bands of a bulk crystal, in VASP (6 atoms): 3,902 s on 32 vCPUs (Intel Xeon).", "PBEsol relaxation of a bulk crystal, in VASP, 4 runs (2 to 6 atoms): 5 to 197 s each on 16 vCPUs (Intel Xeon).", "PBEsol bands of a bulk crystal, in VASP (6 atoms): 1,772 s on 32 vCPUs (Intel Xeon).", "RPBE relaxation of a bulk crystal, in VASP, 4 runs (2 to 6 atoms): 10 to 312 s each on 16 vCPUs (AMD EPYC, Intel Xeon).", "RPBE bands of a bulk crystal, in VASP (6 atoms): 1,816 s on 32 vCPUs (AMD EPYC).", "PBEsol bands with spin–orbit coupling of a bulk crystal, in VASP (6 atoms): 18,335 s on 32 vCPUs (AMD EPYC).", "PBEsol relaxation of a film, in VASP, 2 runs (32 atoms): 3,970 to 5,554 s each on 32 vCPUs (AMD EPYC).", "r²SCAN relaxation of a film, in VASP (32 atoms): 11,117 s on 32 vCPUs (AMD EPYC).", "r²SCAN single point of a film, in VASP, 2 runs (32 atoms): 5,290 to 8,629 s each on 32 vCPUs (AMD EPYC, Intel Xeon).", "r²SCAN bands of a film, in VASP (32 atoms): 13,576 s on 32 vCPUs (AMD EPYC).", "r²SCAN single point of a bulk crystal, in VASP, 2 runs (2 to 6 atoms): 27 to 665 s each on 16 vCPUs (AMD EPYC).", "PBEsol bands of a film, in VASP (32 atoms): 6,780 s on 32 vCPUs (AMD EPYC).", "PBEsol single point of a bulk crystal, in VASP, 2 runs (2 to 6 atoms): 9 to 191 s each on 16 vCPUs (AMD EPYC, Intel Xeon).", "RPBE bands of a film, in VASP (32 atoms): 4,666 s on 32 vCPUs (Intel Xeon).", "RPBE single point of a bulk crystal, in VASP, 2 runs (2 to 6 atoms): 9 to 192 s each on 16 vCPUs (AMD EPYC).", "PBEsol bands with spin–orbit coupling of a film, in VASP (32 atoms): 7,698 s on 32 vCPUs (AMD EPYC)."]}